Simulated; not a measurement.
{"formula": "C14H15N3OS2", "space_group": "P-1", "property": "orbital make-up of the electronic states", "method": {"name": "r²SCAN+rVV10, with Löwdin's projections of the states", "program": "our DFT code", "known_error": "In our tests on 61 crystals, our DFT code and VASP agreed within 0.05 eV on a centre and 1 point on a share nine times in ten, but another choice of orbitals often changes a share by 10 to 60% of itself, and typically moves a centre by 0.1 eV, or by 0.3 for an early metal's d and 0.7 for a metal's p."}, "notes": ["Our DFT code projects the states on free atoms' orbitals, made orthogonal by Löwdin's method, and our own script averages over energy, so counts and shares are approximate.", "A shell's centre is the mean energy of the middle 80% of its filled states, over all its element's atoms, and its marks are the means around their 10% and 90% points. Its count includes its share of the bonds, so a formally empty shell has one too.", "What a shell has below the lowest energy that is counted, as in the 2s bands of N, O and F, is left out, so its count can be short.", "Energies are from the valence-band top, and states are counted down to −12 eV. A shell may have gaps between its marks, so its centre is a mean and needn't be a level. Weight in a distant band can pull a mark far out, and the centre too.", "The shares of the highest filled and the lowest empty state are means over any states that are degenerate with them. Those within 0.3 eV can differ, since a flatter band nearby can outweigh that state.", "The rest of the states lies in shells that aren't named, such as most elements' outer s, or in no orbital, as between the atoms.", "The remaining notes are on the crystal's structure and ground state.", "In a crystal of molecules, the gap in r²SCAN+rVV10 was typically 35 to 45% narrower than by G₀W₀ in our tests."], "values": {"filled_shells": {"C 2p": {"electrons_per_atom": 2.7, "centre_eV": -5.26, "lower_mark_eV": -9.2, "upper_mark_eV": -2.0}, "H 1s": {"electrons_per_atom": 0.7, "centre_eV": -5.69, "lower_mark_eV": -9.8, "upper_mark_eV": -2.8}, "O 2p": {"electrons_per_atom": 4.6, "centre_eV": -3.39, "lower_mark_eV": -6.6, "upper_mark_eV": -1.0}, "N 2p": {"electrons_per_atom": 3.2, "centre_eV": -4.69, "lower_mark_eV": -9.7, "upper_mark_eV": -0.7}, "S 3p": {"electrons_per_atom": 4.1, "centre_eV": -1.99, "lower_mark_eV": -6.2, "upper_mark_eV": -0.1}}, "shares_within_0.3_eV_of_the_valence_band_top_percent": {"S 3p": 81, "N 2p": 8, "C 2p": 7, "H 1s": 2, "the rest": 2}, "shares_within_0.3_eV_of_the_conduction_band_bottom_percent": {"C 2p": 75, "O 2p": 9, "N 2p": 8, "S 3p": 2, "H 1s": 1, "the rest": 5}, "shares_of_the_highest_filled_state_percent": {"S 3p": 88, "C 2p": 4, "N 2p": 4, "H 1s": 1, "the rest": 3}, "shares_of_the_lowest_empty_state_percent": {"C 2p": 75, "N 2p": 9, "O 2p": 8, "S 3p": 2, "H 1s": 1, "the rest": 5}}, "structure": {"cell": {"a": 4.478, "b": 12.277, "c": 13.276, "alpha": 66.5, "beta": 86.32, "gamma": 88.54}, "sites": [["C", "2i", 0.0406, 0.2871, 0.4105], ["C", "2i", 0.0535, 0.3551, 0.0963], ["C", "2i", 0.184, 0.7973, 0.7378], ["C", "2i", 0.1985, 0.1485, 0.1516], ["C", "2i", 0.1971, 0.7237, 0.1284], ["C", "2i", 0.209, 0.8457, 0.0619], ["C", "2i", 0.2684, 0.3652, 0.5317], ["C", "2i", 0.2631, 0.1508, 0.5838], ["C", "2i", 0.3293, 0.1775, 0.6828], ["C", "2i", 0.3787, 0.6445, 0.1033], ["C", "2i", 0.4098, 0.1918, 0.0567], ["C", "2i", 0.4032, 0.8874, 0.9696], ["C", "2i", 0.4209, 0.3145, 0.9896], ["C", "2i", 0.4575, 0.3032, 0.63], ["H", "2i", 0.0989, 0.584, 0.8859], ["H", "2i", 0.0684, 0.4061, 0.5535], ["H", "2i", 0.0428, 0.6904, 0.2005], ["H", "2i", 0.0674, 0.9071, 0.0834], ["H", "2i", 0.078, 0.0884, 0.6017], ["H", "2i", 0.1198, 0.1751, 0.7307], ["H", "2i", 0.3285, 0.7221, 0.7445], ["H", "2i", 0.3128, 0.8735, 0.7331], ["H", "2i", 0.3097, 0.7003, 0.3985], ["H", "2i", 0.3875, 0.433, 0.4612], ["H", "2i", 0.3699, 0.5501, 0.1542], ["H", "2i", 0.45, 0.3496, 0.6851], ["H", "2i", 0.4163, 0.981, 0.9167], ["H", "2i", 0.4599, 0.1161, 0.5527], ["H", "2i", 0.4827, 0.1125, 0.7356], ["O", "2i", 0.1624, 0.0442, 0.2155], ["N", "2i", 0.0286, 0.2378, 0.1676], ["N", "2i", 0.1821, 0.2682, 0.5011], ["N", "2i", 0.2381, 0.3952, 0.0113], ["S", "2i", -0.0071, 0.1524, 0.3917], ["S", "2i", 0.0781, 0.5798, 0.6741]], "relaxed_in": "r²SCAN+rVV10", "starting_structure": "a measured one from the Crystallography Open Database"}, "ground_state": {"method": "r²SCAN+rVV10", "program": "our DFT code", "energy_above_hull_meV_per_atom": 184, "magnetic_order": "none"}, "notes_on_the_results": {"notes": ["The remaining notes are on the crystal's structure and ground state.", "Its volume ends 6% smaller than in the measured structure from which it began. The calculation leaves out thermal and zero-point expansion."]}, "run_times": {"this_property": ["Our DFT code, r²SCAN+rVV10 single point with density of states (70 atoms, 54 k-points, 325-point k-mesh for the density of states): 2.4 min on 16 vCPUs (AMD EPYC)."]}}